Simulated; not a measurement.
{"material": "amorphous BeSrO₂ on 4H-SiC", "family": "amorphous insulators on GaN and silicon carbide", "design": {"channel": "4H-SiC", "host": "Sr", "guest": "Be", "share": 0.5, "nitrogen": 0}, "what": "band alignment of amorphous BeSrO₂ on 4H-SiC(0001)", "method": "The line-up is the mean of 10 stacks in r²SCAN, and the insulator's edges are the median of 6 vibrating cells in dielectric-dependent PBE0. All were quenched with the learned potential PET-MAD. The channel's edges are HSE06's, with spin–orbit coupling. The code is our DFT code, but for the channel's lattice and spin–orbit shift and the permittivity, which are VASP's. The interfaces are abrupt, with no interlayer. A stack has a gap if r²SCAN gives it over 0.3 eV at its one k-point. The others are averaged in, and the barriers are unsound if they are the majority. The optical permittivity is from r²SCAN in VASP.", "check_against_measurements": {"summary": "Barriers for holes were compared with 18 photoemission values from three groups, mostly of simple oxides on GaN. A change of insulator within one group's values was 0.63 eV off, against 1.03 eV for predicting no change, but among the metal oxides alone it was hardly better than predicting no change. Barriers for electrons failed the same check (1.6 eV off, no better than no change), and oxynitrides, the interface's own dipole and the other properties are unchecked.", "properties": {"barrier for holes": {"bar": "missed, with an error in a change of 0.63 eV, where 0.5 was allowed and predicting no change gives 1.03", "least_change_taken_as_resolved": "0.65 eV"}}, "failed": {"barrier for electrons": "an error in a change of 1.63 eV, against a bar of 0.50 and 1.60 for predicting no change"}}, "known_limit": "Against 12 measured cases on GaN and SiC, ten of this method's conduction edges were within about 0.8 eV, as often high as low. MgO's was about 3 eV too low, and that of an oxide of Al and Ti 1.5 eV too high. So a change in the barrier for electrons between insulators was no better than predicting none.", "caveats": ["By our own rule, a cell is partly crystallised if its cations' strongest Bragg peak is over half a perfect crystal's. Glassy ones have 0.15 to 0.4 of it, and some lie between.", "The hybrid's gaps of these glasses can miss those of real films by about 2 eV either way. Silica's is 9.9 eV against a measured 8.9 (Afanas'ev and Stesmans, 2000), and MgO's barriers on GaN are 2.3 eV for holes and 0.1 for electrons, against a measured 1.2 and 2.8 (Supardan and colleagues, 2019)."], "percent_of_stacks_with_a_gap": 100.0, "channel_gap_ev": 3.137, "values": {"electron_barrier_ev": -0.17, "hole_barrier_ev": 2.676, "insulator_gap_ev": 5.643, "density_g_cm3": 3.771, "optical_permittivity": 2.975}, "standard_errors_of_sampling": {"electron_barrier_ev": 0.229, "hole_barrier_ev": 0.196, "insulator_gap_ev": 0.124, "density_g_cm3": 0.032, "optical_permittivity": 0.015}, "partly_crystallised_but_counted_with_the_rest": {"stacks": "0 of 10", "cells_of_the_glass": "0 of 6"}, "definitions": "The barrier for holes is the channel's valence edge less the insulator's, and that for electrons is the insulator's conduction edge less the channel's. By our own rule, the glass's valence edge passes over one filled level for every 20 anions, which in oxides usually puts it 0.2 to 0.7 eV under the highest, and with nitrogen can put it further. Its conduction edge passes over up to as many empty levels that are spread over fewer than ten atoms.", "run_times": ["r²SCAN and HSE06 on the channel's crystal in our DFT code (8 atoms): 8 s on 16 vCPUs (Intel Xeon).", "melt, quench and vibrations of the glass with PET-MAD, 6 runs (120 atoms): 1,583 to 2,752 s each on 4 vCPUs (AMD EPYC, Intel Xeon).", "r²SCAN relaxation of the glass in our DFT code, 6 runs (120 atoms): 134 to 917 s each on 16 vCPUs (Intel Xeon).", "levels of the glass in our DFT code, once with HSE06 and twice with dielectric-dependent PBE0, 6 runs (120 atoms): 312 to 503 s each on 16 vCPUs (Intel Xeon).", "melt and quench of the insulator on the channel with PET-MAD, 10 runs (292 atoms): 798 to 3,548 s each on 16 vCPUs (AMD EPYC, Intel Xeon).", "r²SCAN relaxation of the stack in our DFT code, 10 runs (388 atoms): 260 to 775 s each on 16 vCPUs (Intel Xeon)."]}